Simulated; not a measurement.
{"formula": "Cs4Cu3F10", "space_group": "C2", "property": "lattice thermal conductivity", "of": {"temperature_K": 300}, "method": {"name": "the phonons' Boltzmann equation with three-phonon, four-phonon and isotope scattering but none by spins, and wave-like tunnelling between branches, on forces from r²SCAN", "program": "The DFT code, phono3py 4.13 and FourPhonon 1.3, with our own scripts for the force constants", "known_error": "In our test of r²SCAN near 300 K on 7 crystals with such strongly damped phonons, it was typically a factor of 1.4 from the measured value, and mostly too low. None of those was a metal or a magnet, or held hydrogen."}, "notes": ["The conductivity is a mean over directions, for the perfect lattice as it is at 0 K, whether or not that survives to this temperature.", "The force constants were fitted to the forces in 142 randomly displaced supercells, with Born charges found by perturbation theory with PBEsol+U, on the crystal as relaxed in that, with a U of 7 eV on Cu.", "The forces are those of the ferromagnetic state that was calculated, at 0 K. Heat that the spins carry is left out, and so is their scattering of phonons. That scattering would lower the lattice's part, above all where the spins are disordered. In our test at 300 K, MnF₂, MnO and MnTe, and NiO and Fe₂O₃ with a U, came out at 0.7 to 1.4 times their measured conductivities, but Cr₂O₃ at 3.4 times.", "The strongest bonds set the cubic forces' share, which says little of a loosely held atom.", "The carriers' medians are weighted by the heat that each mode carries, and that of the free path needn't be the product of the other two. These medians follow whichever modes still carry the heat, so more scattering can raise them.", "Branches are counted from the lowest at each wavevector.", "The phonons' mesh has 378 wavevectors, and a listed mode's share of the heat is that of all its equivalent wavevectors together. The modes nearest Γ also stand for the longer waves that the mesh misses, so their shares, and those of the lowest frequencies, depend on the mesh.", "Tunnelling between branches is in the conductivity, and is left out of the shares of the heat and of the medians.", "An element's sites are numbered in the order in which the structure lists them.", "The heat capacity and the diffusivity too are the vibrations' alone.", "Wavevectors q are in the reciprocal axes of the conventional cell.", "The remaining notes are on the crystal's structure and ground state.", "r²SCAN can choose the wrong magnetic order, or give one to a crystal that really has none."], "caution": "Some of these results are doubtful; see the notes after them.", "structure": {"cell": {"a": 14.046, "b": 6.253, "c": 7.945, "beta": 116.68}, "sites": [["Cs", "4c", 0.0363, 0, 0.2893], ["Cs", "4c", 0.1874, 0.5049, 0.7834], ["Cu", "2a", 0, 0.4775, 0], ["Cu", "4c", 0.1956, 0.5057, 0.312], ["F", "4c", 0.0637, 0.4999, 0.3282], ["F", "4c", 0.1059, 0.2668, 0.047], ["F", "4c", 0.1129, 0.6893, 0.0776], ["F", "4c", 0.1815, 0.0107, 0.7247], ["F", "4c", 0.2491, 0.7821, 0.5043]], "relaxed_in": "r²SCAN", "starting_structure": "a measured one from the Crystallography Open Database"}, "values": {"conductivity_W_per_m_K": 0.75, "conductivity_by_axis_W_per_m_K": {"a": 0.74, "b": 0.77, "c": 0.65}, "principal_conductivities_W_per_m_K": [0.63, 0.77, 0.84], "isotopically_pure_conductivity_W_per_m_K": 0.75, "conductivity_in_100_nm_grains_W_per_m_K": 0.66, "conductivity_by_axis_within_one_100_nm_grain_W_per_m_K": {"a": 0.65, "b": 0.68, "c": 0.57}, "frequency_below_which_heat_is_carried_in_100_nm_grains_cm-1": {"50%": 31, "90%": 86}, "percent_of_heat_by_the_lowest_three_branches_in_100_nm_grains": 78, "lattice_thermal_diffusivity_mm2_per_s": 0.37, "isochoric_heat_capacity_MJ_per_m3_K": 2.05, "heat_carriers": {"median_free_path_nm": 12, "median_speed_km_per_s": 1.6, "median_lifetime_ps": 6.9, "percent_of_heat_capacity_that_carries_half_the_heat": 0.53}, "frequency_below_which_heat_is_carried_cm-1": {"50%": 29, "90%": 75}, "percent_of_heat_by_frequency_cm-1": {"0 to 25": 39, "25 to 50": 45, "50 to 75": 6, "75 to 100": 2, "100 to 125": 1, "125 to 150": 1, "150 to 175": 0, "175 to 200": 0, "200 to 225": 1, "over 225": 5}, "percent_of_heat_by_branch": {"1": 25, "2": 29, "3": 28, "4": 2, "5": 2, "6": 1, "7 to 51": 14}, "modes_that_carry_the_most_heat": [{"branch": 3, "at": "q = (0, 1/9, 0)", "equivalent_wavevectors": 2, "frequency_cm-1": 20, "speed_km_per_s": 3.2, "lifetime_ps": 19, "percent_of_heat": 4.0}, {"branch": 3, "at": "q = (0, 0, 1/7)", "equivalent_wavevectors": 2, "frequency_cm-1": 21, "speed_km_per_s": 3.1, "lifetime_ps": 15, "percent_of_heat": 3.4}, {"branch": 3, "at": "q = (0, 1/9, 1/7)", "equivalent_wavevectors": 4, "frequency_cm-1": 28, "speed_km_per_s": 3.0, "lifetime_ps": 9.1, "percent_of_heat": 3.1}, {"branch": 3, "at": "q = (1/3, 1/9, −1/7)", "equivalent_wavevectors": 4, "frequency_cm-1": 31, "speed_km_per_s": 2.9, "lifetime_ps": 7.8, "percent_of_heat": 2.9}, {"branch": 3, "at": "q = (1/3, 0, −1/7)", "equivalent_wavevectors": 2, "frequency_cm-1": 27, "speed_km_per_s": 3.1, "lifetime_ps": 9.8, "percent_of_heat": 2.8}, {"branch": 3, "at": "q = (1/3, 1/9, 0)", "equivalent_wavevectors": 4, "frequency_cm-1": 34, "speed_km_per_s": 2.9, "lifetime_ps": 7.0, "percent_of_heat": 2.5}, {"branch": 3, "at": "q = (1/3, 0, 0)", "equivalent_wavevectors": 2, "frequency_cm-1": 30, "speed_km_per_s": 3.0, "lifetime_ps": 8.2, "percent_of_heat": 2.1}, {"branch": 2, "at": "q = (0, 1/9, 1/7)", "equivalent_wavevectors": 4, "frequency_cm-1": 16, "speed_km_per_s": 1.8, "lifetime_ps": 16, "percent_of_heat": 2.1}], "heat_capacity_weighted_anharmonic_linewidth_percent_of_frequency": 6.4, "cubic_forces_at_classical_thermal_displacements_percent_of_harmonic": 27, "four_phonon_percent_of_heat_carrying_phonons_scattering": 12, "tunnelling_percent_of_conductivity": 30}, "ground_state": {"method": "r²SCAN", "program": "dft", "energy_above_hull_meV_per_atom": 3, "magnetic_order": "ferromagnetic", "kind_of_order_is_decided_in_this_method": false}, "notes_on_the_results": {"notes": ["The direction of the lowest principal value lies 17° from c.", "The conductivity would be 11% higher without four-phonon scattering, and unchanged in the relaxation-time approximation.", "Our own correction for the longest sound waves, which phono3py's mesh samples poorly, gives 12% of the conductivity.", "The grains' walls are taken to scatter every phonon. The conductivity in grains includes 0.23 W/(m K) of tunnelling, which was calculated again with the walls' scattering added to the modes' widths. The values by axis within one grain include tunnelling.", "Tunnelling isn't calculated again for the mean values without four-phonon scattering and with one isotope of each element, but is held at 0.23 W/(m K).", "By the fitted force constants, the lowest optical mode at Γ is 48 cm⁻¹, with 91% of its kinetic energy on Cs (64% on Cs2 and 27% on Cs1); and the lowest mode of the waves that double the cell, at q = (1, 0, 1/2), is 30 cm⁻¹, with 54% of its kinetic energy on Cs (29% on Cs1 and 25% on Cs2), 24% on Cu (16% on Cu2) and 22% on F. Under 40 cm⁻¹ the fit can be off by tens of cm⁻¹, and can hide a weak instability. A mode can be low because its atoms are heavy, so these shares needn't show which atom is held most loosely.", "At 300 K its phonons are strongly damped. Heat then also shifts their frequencies, which is left out, and can change the value by a third or more.", "A separate calculation of its harmonic spectrum, by frozen waves, found no imaginary mode at its own wavevectors.", "The remaining notes are on the crystal's structure and ground state.", "The crystal's relaxation began in space group P-1 with 17 atoms in the primitive cell, and didn't keep that symmetry.", "The magnetic order is undecided, since an order that lay near or below parallel spins in rougher runs has no final run on this structure.", "Without a U, the gap in r²SCAN of a compound with moments on an open d shell can be several times too narrow."]}, "run_times": {"this_property": ["Drawing of randomly displaced supercells: 3 s on 4 vCPUs (AMD EPYC).", "r²SCAN single point, 146 runs (spin-polarised): from 10 s (51 atoms, 2×2×2 k-mesh) to 86 s (85 atoms, 12 k-points) on 16 vCPUs (AMD EPYC), summing to 74 min.", "PBEsol+U single point, 4 runs (17 atoms, spin-polarised): from 22 s (3×3×3 k-mesh, light settings) to 29 s (36 k-points) on 4 vCPUs (AMD EPYC), summing to 1.7 min.", "PBEsol+U search for the lowest filling of the orbitals, 2 runs (17 atoms, 8 k-points, spin-polarised, light settings): 13 to 20 s each on 4 vCPUs (AMD EPYC).", "PBEsol+U relaxation, 2 runs (17 atoms, spin-polarised): 31 s (36 k-points, 8 steps) and 43 s (144 k-points, 2 steps) on 16 vCPUs (AMD EPYC).", "PBEsol+U single point with band energies, 2 runs (17 atoms, 144 k-points, spin-polarised): 39 s (bands at 14 k-points) and 51 s (bands at 100 k-points) on 16 vCPUs (AMD EPYC).", "PBEsol+U DFPT permittivity and Born charges with their ground state (17 atoms, 36 k-points, spin-polarised): 3.5 min on 16 vCPUs (AMD EPYC).", "phono3py and FourPhonon, phonon Boltzmann transport with three-phonon scattering and randomly sampled four-phonon processes, after a fit of force constants to given forces (17 atoms, 378 three-phonon q-points): 9.6 min on 16 vCPUs (AMD EPYC).", "Together these used 24 vCPU-hours."]}}